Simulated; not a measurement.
{"formula": "Ta2C", "space_group": "P-3m1", "property": "dilute substitutional solute", "of": {"solute": "Ru"}, "method": {"name": "r²SCAN supercell, relaxed in a fixed cell and corrected for its strain", "program": "dft", "known_error": "In pure non-magnetic metals, plain r²SCAN missed 22 measured heats of solution by 0.13 eV on average and up to 0.5, 32 changes of volume by 0.6 Å³ and up to 3.8, with transition metals' the worst, and 18 bindings with a vacancy by 0.07 eV and up to 0.2, and all three heats at saturation were 0.3 to 0.7 eV too high; no compound was checked."}, "notes": ["One atom of Ru took the place of one of Ta or C in a supercell of 54 atoms that repeats every 9.3 Å, and the atoms were relaxed in the fixed cell. Each of two unlike sites was calculated.", "No site between the atoms was calculated. Each relaxation kept its starting symmetry, so a lower form with less would have been missed. Zero-point motion and the entropy of vibrations are left out.", "The values leave out spin–orbit coupling."], "caution": "The crystal's structure or ground state is in some doubt; see the notes after the results.", "values": {"replaces": "Ta", "heat_of_solution_from_its_element_eV": 1.13, "chemical_potential_of_the_replaced_atom_for_that_heat_from_its_element_eV": -0.64, "heat_of_solution_at_saturation_eV": 1.39, "change_of_volume_Å3_per_solute_atom": -3.8, "strongest_binding_with_a_neighbouring_vacancy_that_is_not_rare_at_that_chemical_potential_eV": 1.1, "that_vacancy_is_of": "C"}, "structure": {"cell": {"a": 3.11, "c": 4.943}, "sites": [["Ta", "2d", "1/3", "2/3", 0.2534], ["C", "1a", 0, 0, 0]], "relaxed_in": "r²SCAN", "starting_structure": "a measured one from the Crystallography Open Database"}, "ground_state": {"method": "r²SCAN", "program": "dft", "energy_above_hull_meV_per_atom": 0, "magnetic_order": "none"}, "notes_on_the_results": {"notes": ["Its heat of solution on Ta is 1.13 eV, counted from hcp Ru (space group P6_3/mmc). That is for the growth of the host that favours the solute most, with a chemical potential, counted from the element at 0 K, of −0.64 eV for Ta, in equilibrium with solid Ta₄C₃ from our own calculations. It would be 6.68 eV on C, in the growth that favours each. So those differences aren't site preferences. In a growth in which the host is poorest in Ta, the Ru prefers the site of Ta to that of C by 6.83 eV. In a growth in which the host is poorest in C, the Ru prefers the site of Ta to that of C by 4.91 eV. At saturation the heat on Ta is 1.39 eV, with chemical potentials, counted from the elements at 0 K, of −0.26 eV for Ru and −0.64 eV for Ta, in equilibrium with solid Ta₄C₃ from our own calculations and solid Ta₃Ru₅ (structure by analogy). That heat depends on how stable solid Ta₄C₃ and solid Ta₃Ru₅ really are, for which only a predicted structure was used. The higher that is, the less dissolves.", "Relaxing moves the nearest atoms: 3 C by 0.02 Å outwards on average. By the cell's stress and the host's bulk modulus, each atom of Ru would shrink the crystal by 3.8 Å³, or 28% of a mean atom's volume. For the fixed cell's strain, 0.01 eV has been taken off its energy there. The Ru has next to no moment.", "Its binding energy with a vacancy of C at 2.19 Å is 1.10 eV, so they attract. There the Ru, which is on Ta, moves 0.04 Å towards the empty site. With other neighbours it is 0.48 eV for Ta at 3.03 Å, 0.25 eV for Ta at 3.11 Å and 0.05 eV for Ta at 3.08 Å. Each is counted from the solute and the vacancy in cells of their own, with every cell corrected for its strain. A lone vacancy takes 2.69 eV on C and 4.81 eV on Ta, in the growth for which the heat of solution is given. A kind that takes over 0.3 eV more than the cheapest is rare, and its binding doesn't count.", "The remaining notes are on the crystal's structure and ground state.", "Learned potentials relaxed some other structures of this formula and put them higher, and DFT didn't calculate them, so one may still be lower."]}, "run_times": {"this_property": ["Choice of a supercell: 4 s on 16 vCPUs (Intel Xeon).", "r²SCAN single point, 3 runs (3 atoms, 4,374 k-points): 35 to 93 s each on 4 vCPUs, summing to 2.8 min.", "r²SCAN single point, 20 runs: from 26 s (53 atoms, 3×3×3 k-mesh, spin-polarised) to 6.9 min (53 atoms, 243 k-points) on 16 vCPUs (AMD EPYC), summing to 37 min.", "r²SCAN relaxation in a fixed cell, 16 runs (3×3×3 k-mesh): from 18 s to 83 s (both of those: 54 atoms, 4 steps) on 16 vCPUs (AMD EPYC), summing to 12 min.", "Together these used 13 vCPU-hours.", "Its runs, timed or not, include those on the perfect crystal, but not any shared ones behind its elements' energies and its competing phases."]}}